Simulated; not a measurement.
{"formula": "GaV4Se8", "space_group": "F-43m", "property": "surface energy and work function", "of": {"face": "(1 1 0)", "termination": "Se, with Se at 0.08 Å and V at 0.47 Å beneath it as cut"}, "method": {"name": "r²SCAN on a slab", "program": "dft", "known_error": "In our r²SCAN tests on four faces of Fe and Ni, work functions were 0.25 to 1.0 eV too low, and Fe's mean surface energy matched measurement; other magnets' are untested."}, "notes": ["The surface stress is rough: in our test on one face of a metal, it went from 0.8 to 1.9 N/m with the mesh and the thickness.", "The moments are sizes, for each element's outermost atoms, however deep those lie. Each is within a sphere whose radius is about 0.4 of its atom's shortest bond, so a change in that bond at the face changes the value by that alone.", "The cut isn't flat, but goes round some atoms.", "The cut breaks 10.9 V–Se (2.69 Å) bonds per nm², for the two new faces together.", "The slab is bare and stoichiometric. A learned potential (PET-OMat) chose its cut and starting positions, from which r²SCAN relaxed it. A reconstruction may have been missed, and no other thickness was tried.", "The remaining notes are on the crystal's structure and ground state.", "r²SCAN can give a metal moments that are too large, or that the real one lacks, and can choose the wrong order."], "caution": "Some of these results are doubtful; see the notes after them.", "structure": {"cell": {"a": 10.202}, "sites": [["Ga", "4a", 0, 0, 0], ["V", "16e", 0.396, 0.396, 0.396], ["Se", "16e", 0.1365, 0.1365, 0.1365], ["Se", "16e", 0.6307, 0.6307, 0.6307]], "relaxed_in": "r²SCAN", "starting_structure": "a measured one from the Crystallography Open Database", "slab": {"atoms": 39, "thickness_A": 10.8, "surface_cell": {"a": 7.21, "b": 10.2, "gamma": 90.0}}}, "values": {"surface_energy_J_per_m2": 0.47, "work_function_eV": 5.26, "tensile_surface_stress_averaged_over_directions_N_per_m": -0.1, "outer_atoms_move_out_from_slab_middle_A": {"Se": 0.12}, "moment_within_spheres_of_topmost_atoms_μB": {"V": 0.53}, "their_moment_within_spheres_in_the_crystal_μB": {"V": 1.28}}, "ground_state": {"method": "r²SCAN", "program": "dft", "energy_above_hull_meV_per_atom": 1, "magnetic_order": "ferromagnetic"}, "notes_on_the_results": {"notes": ["Those differ slightly, which adds to the error of any difference between the runs, and can by itself fail a check.", "The slab was started in the crystal's magnetic order, and no other was tried, but the spins of some V atoms near a face turned over.", "The slab has a gap of 0.16 eV, at whose middle the Fermi level is taken.", "The remaining notes are on the crystal's structure and ground state.", "The V ions lie on a symmetry axis and, by a rough count from the net moment, may have their d level partly filled, and no run started from a Jahn–Teller distortion that alternates from ion to ion. So r²SCAN could have missed a gap that needs such a distortion, or an order of the orbitals or charges.", "The ground state's bands, in r²SCAN, touch or overlap only slightly, and that functional can close a real gap."]}, "run_times": {"this_property": ["The learned potential PET-OMat, first guess at the structure, which DFT may not use (13 atoms): 7 s on 4 vCPUs (AMD EPYC).", "The learned potential PET-OMat, screening and relaxations of candidate slabs, 3 runs (at most 96 atoms): from 68 s (1 face) to 2.7 min (8 faces) on 16 vCPUs (AMD EPYC), summing to 5.5 min.", "r²SCAN relaxation in a fixed cell (26 atoms, 25 k-points, spin-polarised, cell with vacuum, 7 steps): 66 s on 16 vCPUs (AMD EPYC).", "r²SCAN single point, 6 runs (spin-polarised): from 50 s (26 atoms, 64 k-points, cell with vacuum) to 2.5 min (39 atoms, 48 k-points, cell with vacuum) on 16 vCPUs (AMD EPYC), summing to 8.2 min.", "r²SCAN single point with band energies, 3 runs (spin-polarised, cell with vacuum): from 59 s (26 atoms, 64 k-points, bands at 7 k-points) to 3.4 min (39 atoms, 48 k-points, bands at 14 k-points) on 16 vCPUs (AMD EPYC), summing to 5.6 min.", "r²SCAN relaxation in a fixed cell, 2 runs (spin-polarised, cell with vacuum): 4.7 min (26 atoms, 25 k-points, 6 steps) and 45 min (39 atoms, 20 k-points, 7 steps) on 16 vCPUs (AMD EPYC).", "Together these used 19 vCPU-hours.", "These runs were for 3 cuts of its faces together."]}}